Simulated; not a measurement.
{"series": "The resistance of the Σ7 (321)[-111] symmetric tilt boundary in cubic conductors", "what_changes": "the conductor, and with it any crystal structure and the boundary's lowest form, such as which element lies on its plane", "about": "These values are gathered from the members' own records, and the series may have further members that aren't given here. A pair of members is compared in the methods that have both. The methods disagree on it if two put it in opposite orders, each by more than any stated margin, and it's otherwise too close to tell if one is within that margin. Signs are counted likewise. A percentage is null where the mean size is within the margin. Agreement between methods doesn't show that they're right.", "quantities": [{"quantity": "the specific resistance at 300 K, in fΩ m²", "methods_and_checks": [{"for": ["Cu (fcc)", "Ag (fcc)", "Al (fcc)", "Mo (bcc)", "Nb (bcc)", "Rh (fcc)"], "about": "Landauer transmission from plane-wave DFT, in r²SCAN, PBEsol and LAK (the meta-GGA of Lebeda, Aschebrock and Kümmel), across one flat, ordered boundary that r²SCAN relaxed from potentials' proposals. The resistance leaves out the perfect crystals' ballistic one. This method missed its lab check. As a share of what measured polycrystals show for each boundary crossed, which is itself uncertain by up to twofold, the median resistance of clean coincidence boundaries was about 90% in Al, 20% in Cu and 20% in Ni. Against less certain measurements it was about 50% in Au and 80% in Mo. Aluminium's coherent twin resisted 9 times as much as in its one measurement, in each of two programs. Earlier studies by this method missed too, as real boundaries in bulk metals resisted more than the calculated ones."}, {"for": ["Al3Sc (L12)", "CoSi2 (fluorite)", "NiAl (CsCl type)", "NiSi2 (fluorite)", "RhAl (CsCl type)", "RuAl (CsCl type)", "TiC (rock salt)", "TiN (rock salt)", "ZrN (rock salt)"], "about": "Landauer transmission from plane-wave DFT, in r²SCAN, PBEsol and LAK (the meta-GGA of Lebeda, Aschebrock and Kümmel), across one flat, ordered boundary that r²SCAN relaxed from potentials' proposals. The resistance leaves out the perfect crystals' ballistic one. We found no usable measurement of the resistance of a boundary or fault in such a compound. On elemental metals' clean boundaries this method missed its lab check, as in earlier studies, since real polycrystals resisted up to several times as much."}, {"for": ["Au (fcc)", "Ir (fcc)", "Ta (bcc)", "W (bcc)"], "about": "Landauer transmission from plane-wave DFT, in r²SCAN, PBEsol, LAK (the meta-GGA of Lebeda, Aschebrock and Kümmel) and PBEsol+SOC (with spin–orbit coupling), across one flat, ordered boundary that r²SCAN relaxed from potentials' proposals. The resistance leaves out the perfect crystals' ballistic one. This method missed its lab check. As a share of what measured polycrystals show for each boundary crossed, which is itself uncertain by up to twofold, the median resistance of clean coincidence boundaries was about 90% in Al, 20% in Cu and 20% in Ni. Against less certain measurements it was about 50% in Au and 80% in Mo. Aluminium's coherent twin resisted 9 times as much as in its one measurement, in each of two programs. Earlier studies by this method missed too, as real boundaries in bulk metals resisted more than the calculated ones."}, {"for": ["Co (fcc)", "Ni (fcc)"], "about": "The resistance leaves out the perfect crystals' ballistic one. In a magnet each spin's resistance is found alone, and the two are combined in parallel. This method missed its lab check. As a share of what measured polycrystals show for each boundary crossed, which is itself uncertain by up to twofold, the median resistance of clean coincidence boundaries was about 90% in Al, 20% in Cu and 20% in Ni. Against less certain measurements it was about 50% in Au and 80% in Mo. Aluminium's coherent twin resisted 9 times as much as in its one measurement, in each of two programs. Earlier studies by this method missed too, as real boundaries in bulk metals resisted more than the calculated ones."}, {"for": ["CoAl (CsCl type)"], "about": "The resistance leaves out the perfect crystals' ballistic one. We found no usable measurement of the resistance of a boundary or fault in such a compound. On elemental metals' clean boundaries this method missed its lab check, as in earlier studies, since real polycrystals resisted up to several times as much."}, {"for": ["HfN (rock salt)", "IrAl (CsCl type)", "TaC (rock salt)"], "about": "Landauer transmission from plane-wave DFT, in r²SCAN, PBEsol, LAK (the meta-GGA of Lebeda, Aschebrock and Kümmel) and PBEsol+SOC (with spin–orbit coupling), across one flat, ordered boundary that r²SCAN relaxed from potentials' proposals. The resistance leaves out the perfect crystals' ballistic one. We found no usable measurement of the resistance of a boundary or fault in such a compound. On elemental metals' clean boundaries this method missed its lab check, as in earlier studies, since real polycrystals resisted up to several times as much."}, {"for": ["Pd (fcc)", "V (bcc)"], "about": "The resistance leaves out the perfect crystals' ballistic one. This method missed its lab check. As a share of what measured polycrystals show for each boundary crossed, which is itself uncertain by up to twofold, the median resistance of clean coincidence boundaries was about 90% in Al, 20% in Cu and 20% in Ni. Against less certain measurements it was about 50% in Au and 80% in Mo. Aluminium's coherent twin resisted 9 times as much as in its one measurement, in each of two programs. Earlier studies by this method missed too, as real boundaries in bulk metals resisted more than the calculated ones."}, {"for": ["Pt (fcc)"], "about": "The resistance leaves out the perfect crystals' ballistic one. This method missed its lab check. As a share of what measured polycrystals show for each boundary crossed, which is itself uncertain by up to twofold, the median resistance of clean coincidence boundaries was about 90% in Al, 20% in Cu and 20% in Ni. Against less certain measurements it was about 50% in Au and 80% in Mo. Aluminium's coherent twin resisted 9 times as much as in its one measurement, in each of two programs. Earlier studies by this method missed too, as real boundaries in bulk metals resisted more than the calculated ones."}], "members": [{"member": "Cu (fcc)", "r²SCAN": 0.158, "PBEsol": 0.157, "LAK": 0.163}, {"member": "Ag (fcc)", "r²SCAN": 0.172, "PBEsol": 0.186, "LAK": 0.165}, {"member": "Al (fcc)", "r²SCAN": 0.377, "PBEsol": 0.326, "LAK": 0.39}, {"member": "Al3Sc (L12)", "r²SCAN": 1.87, "PBEsol": 1.83, "LAK": 1.9}, {"member": "Au (fcc)", "r²SCAN": 0.258, "PBEsol": 0.286, "LAK": 0.234, "PBEsol+SOC": 0.323}, {"member": "Co (fcc)"}, {"member": "CoAl (CsCl type)"}, {"member": "CoSi2 (fluorite)", "r²SCAN": 1.97, "PBEsol": 1.89, "LAK": 2.07}, {"member": "HfN (rock salt)", "note": "In the transmission's longer slab r²SCAN leaves a force of 0.10 eV/Å on a relaxed atom.", "r²SCAN": 1.61, "PBEsol": 1.51, "LAK": 1.66, "PBEsol+SOC": 1.51}, {"member": "Ir (fcc)", "r²SCAN": 0.757, "PBEsol": 0.724, "LAK": 0.819, "PBEsol+SOC": 0.742}, {"member": "IrAl (CsCl type)", "note": "In PBEsol+SOC: the program didn't reach its target for the k-points. In the transmission's longer slab r²SCAN leaves a force of 0.15 eV/Å on a relaxed atom.", "r²SCAN": 6.29, "PBEsol": 5.7, "LAK": 7.44, "PBEsol+SOC": 7.39}, {"member": "Mo (bcc)", "note": "In the transmission's longer slab r²SCAN leaves a force of 0.11 eV/Å on a relaxed atom.", "r²SCAN": 0.762, "PBEsol": 0.732, "LAK": 0.798}, {"member": "Nb (bcc)", "r²SCAN": 0.631, "PBEsol": 0.604, "LAK": 0.662}, {"member": "Ni (fcc)"}, {"member": "NiAl (CsCl type)", "r²SCAN": 0.741, "PBEsol": 0.711, "LAK": 0.793}, {"member": "NiSi2 (fluorite)", "r²SCAN": 3.97, "PBEsol": 3.37, "LAK": 4.43}, {"member": "Pd (fcc)"}, {"member": "Pt (fcc)"}, {"member": "Rh (fcc)", "r²SCAN": 0.504, "PBEsol": 0.508, "LAK": 0.495}, {"member": "RhAl (CsCl type)", "r²SCAN": 3.15, "PBEsol": 3.09, "LAK": 3.33}, {"member": "RuAl (CsCl type)", "r²SCAN": 1.12, "PBEsol": 1.07, "LAK": 1.18}, {"member": "Ta (bcc)", "r²SCAN": 0.696, "PBEsol": 0.651, "LAK": 0.752, "PBEsol+SOC": 0.664}, {"member": "TaC (rock salt)", "note": "In the transmission's longer slab r²SCAN leaves a force of 0.15 eV/Å on a relaxed atom.", "r²SCAN": 1.45, "PBEsol": 1.42, "LAK": 1.43, "PBEsol+SOC": 1.43}, {"member": "TiC (rock salt)", "r²SCAN": 18.7, "PBEsol": 17.5, "LAK": 17.8}, {"member": "TiN (rock salt)", "note": "In the transmission's longer slab r²SCAN leaves a force of 0.16 eV/Å on a relaxed atom.", "r²SCAN": 1.05, "PBEsol": 1.04, "LAK": 1.06}, {"member": "V (bcc)"}, {"member": "W (bcc)", "r²SCAN": 1.17, "PBEsol": 1.09, "LAK": 1.36, "PBEsol+SOC": 1.28}, {"member": "ZrN (rock salt)", "note": "In the transmission's longer slab r²SCAN leaves a force of 0.16 eV/Å on a relaxed atom.", "r²SCAN": 1.16, "PBEsol": 1.14, "LAK": 1.18}]}]}